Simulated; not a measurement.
{"property": "capture of carriers at a defect's level", "host": "α-quartz SiO₂", "formula": "SiO2", "space_group": "P3_221", "defect": "Ge on a site of Si next to S on a site of O", "symbol": "Ge_Si–S_O", "level": "(-1/-2)", "series": ["Capture at the levels of Ge_Si–S_O in α-quartz SiO₂", "Capture at the (-1/-2) level of Ge_Si in α-quartz SiO₂, alone and with a neighbouring defect", "Capture at the (-1/-2) level of S_O in α-quartz SiO₂, alone and with a neighbouring defect"], "method": "Every value is calculated by DFT, and not measured, in our plane-wave PAW DFT code. Each is under its method's name: the screened hybrid HSE06; DD-r²SCAN, which is r²SCAN with a share of 1/ε∞ = 0.417 of unscreened exact exchange; the middle-range hybrid HISS; or plain r²SCAN, whose gap is too narrow. The cell has 144 sites, on r²SCAN's lattice, with one mean-value k-point and smooth cutoffs centred on 510 eV (HSE06 and HISS) and 540 eV (DD-r²SCAN and r²SCAN). Each charge's start came from a search of many sites, shapes and spins in r²SCAN and HSE06, on an earlier build. HSE06 relaxed those starts. To find two states that a downhill path joins, one charge's structure is then given the other charge and relaxed. Each method relaxed both states at those spins, and followed each along the line through the minima, with closed shells kept unpolarised. Lower electronic states were searched for at both minima's structures, and not at the other points. The points take a looser SCF tolerance than the default, which moved a test's energy by under 0.2 meV. Where the carrier leaves its orbital on the defect, the difference of the two curves is extended as a straight line. Levels have Kumagai and Oba's correction (Phys. Rev. B 89, 195205), and count from that method's own band edges. The ions beyond the cell are added, as a second vibration that a point charge displaces, to the relaxation energies, Huang–Rhys factors, light, barriers and cross-sections. Cross-sections follow Alkauskas, Yan and Van de Walle (Phys. Rev. B 90, 075202), on each method's anharmonic curves. All take HSE06's electron–phonon coupling with the bands within 26 meV of the edge, uncorrected for the cell's charge, and a point charge's Sommerfeld factor at HSE06's harmonic mean mass. That analysis is by our own code. There is no spin–orbit coupling, dispersion term, vibrational entropy or narrowing of the gap by vibrations.", "lab_check": {"result": "This kind missed most of the marks that were set before it was compared with measurements. Only its levels passed. The figures are HSE06's, mostly for Si, Ge and GaN, and no gate oxide or silicon nitride was checked.", "levels": "Passed in HSE06 and DD-r²SCAN, and missed in the other two. 55 of 57 were found, and missed by 0.13 eV on average (10% of the gap), and by up to 0.67. DD-r²SCAN's missed by 0.13, HISS's by 0.18 and r²SCAN's by 0.28. Differences within a host missed by 0.14 eV, which is 90% of their mean size, though those over 0.2 eV had the right sign in 93% of pairs. The only three in oxides (Ga₂O₃ and ZnO) were all about 0.4 eV too shallow (34 to 71% of their depth). HSE06's gaps of GaN and AlN are 8% too narrow, and the other hybrids' 5 to 16% too wide. Oxides' gaps may be further off.", "relaxation_energies": "Missed. 20 were too large by 0.17 eV on average (53% of the measured mean), as an offset and not a factor, and the other hybrids' were larger still. In GaN about 0.07 eV of that comes from how the measured ones are defined. Changes within a host were good to 28%, and those over 0.1 eV had the right sign in 96% of pairs. Ten phonon energies were 37% too low, largely as they leave out the ions beyond the cell.", "light": "Missed. All 16 energies were too low, by 0.45 eV on average (17%; DD-r²SCAN's missed by 12% and HISS's by 11%) and by up to 1.3 in ZnO, though changes over 0.2 eV within a host all had the right sign. Ten widths in GaN were within 11% on average, but their order was unreliable.", "cross_sections": "Missed badly. 30 of 44 got a value. The 16 that release under three times their relaxation energy were off by a median factor of 10, and by up to 10⁵. The other 14 were off by a median factor of about 6,000, and by up to 10¹⁰ or more, nearly all too low, as were all 7 at attractive centres.", "barriers": "Missed. The cross-sections' own had a value for only 11, which missed by 0.02 eV on average, or as much as their size. Of the 16 classical barriers on the curves, 8 were under 0.1 eV, and the rest were 0.12 to 2.3 eV. So a high barrier or a small cross-section here doesn't show that the real capture is slow."}, "known_error": "A random sample, of 69 levels of 25 defects, was repeated in HSE06 in a cell about twice as large, at one k-point. In gaps over 2 eV the levels moved by 0.3% of the gap on average, the relaxation energies by 1.5% of their mean and the barriers by 5% of theirs. In narrower gaps those were 1.3%, 7% and 27%, the last mostly in a few cases. Cross-sections typically moved under twofold, but at worst by over 10⁵ (in Ge). By the later, fuller set of those repeats, about one in nine distances between the minima, and one in seven Huang–Rhys factors, moved by 10% or more. Searching 26 crossings in all coordinates changed their barriers by about 20% of their mean, and lowered 5 by over 0.1 eV. In a small cell, VASP's HSE06 repeated 172 sums of the two relaxation energies to 0.3% of their mean in the wider gaps, and to 0.5% in the narrower. In one more it ended in another electronic state, and was 55% higher. A barrier that rests on an extended curve is rough. Searching 61 defects again, with three times the random moves, found a lower state at 7 of their 183 stable charges (4%).", "definitions": "Q is the mass-weighted distance along the straight line from the higher charge's minimum (x = 0) to the lower's (x = 1). A charge's relaxation energy is its energy at the other's structure above its own minimum. Its phonon energy is from the cell's curvature along Q about that minimum, and its Huang–Rhys factor counts the phonons in its relaxation. A barrier on the curves is the least classical energy at which the two states meet, with the carrier at its band's edge. Tunnelling or a crossing off the line can make a real activation energy far lower, and a repulsive centre's field adds to it. Marcus's is (released − λ)²/4λ, for the mean relaxation energy λ, where the two are within twofold. A capture is inverted if it releases more than the final charge's relaxation energy. Light's energies are vertical ones, between the level and that band's edge. They're given where they lie in the gap and both charges keep the carrier on the defect, and don't show that it glows. A width is at half height, for a Gaussian. It takes one vibration along the line for all those in the cell, and so is narrower than they would give wherever soft and stiff ones both take part. A cross-section is for direct capture by many phonons alone, into one final structure, and is the coefficient over √(3kT/m), with the density-of-states mass. It leaves out capture through excited or hydrogen-like states, other vibrations, Auger capture and light, so a real one can be far larger. The carrier is taken to be in its band, though many oxides trap holes by themselves. A host's atom between the sites, with an empty site beside it, has sometimes just swung aside by about 1 Å, with its bonds whole. A small v is a vacancy.", "notes_with_values_in_HSE06_unless_they_name_another_method": ["Some of these results are doubtful; see the notes after them."], "band_gap_eV": {"HSE06": 7.82, "DD-r²SCAN": 10.58, "HISS": 8.97, "r²SCAN": 6.61}, "level_above_valence_band_eV": {"HSE06": 6.58, "DD-r²SCAN": 8.47, "HISS": 7.37, "r²SCAN": 5.7}, "distance_between_the_minima_u½Å": {"HSE06": 8.24, "DD-r²SCAN": 7.21, "HISS": 7.46, "r²SCAN": 8.32}, "longest_move_of_an_atom_Å": {"HSE06": 0.96, "DD-r²SCAN": 0.85, "HISS": 0.88, "r²SCAN": 0.95}, "part_of_each_relaxation_energy_from_ions_beyond_the_cell_eV": 0.33, "states": [{"charge": -1, "net_spin_μB": 1, "structure_in_HSE06": "One Ge lies on a 4-fold site of Si, with 3 O at 1.81 to 1.85 Å and 1 S at 2.39 Å. One S lies 0.94 Å from a 2-fold site of O, with 1 Si at 2.04 Å and 1 Ge at 2.39 Å. Those two atoms are 2.39 Å apart.", "relaxation_energy_eV": {"HSE06": 1.82, "DD-r²SCAN": 1.92, "HISS": 1.87, "r²SCAN": 1.72}, "phonon_energy_meV": {"HSE06": 21, "DD-r²SCAN": 22, "HISS": 21, "r²SCAN": 20}, "Huang_Rhys_factor": {"HSE06": 74.0, "DD-r²SCAN": 76.0, "HISS": 74.0, "r²SCAN": 72.0}}, {"charge": -2, "net_spin_μB": 0, "structure_in_HSE06": "One O lies between the sites, with 2 Si at 1.60 to 1.65 Å. One Ge lies 0.42 Å from a 4-fold site of Si, with 3 O at 1.88 to 1.89 Å. One S lies between the sites, with 1 Si at 1.99 Å. A 2-fold site of O is empty, 3.62 Å from the O, 1.40 Å from the Ge and 1.78 Å from the S. A 2-fold site of O is empty, 1.52 Å from the O, 3.99 Å from the Ge and 1.40 Å from the S. The two empty sites are 2.62 Å apart.", "relaxation_energy_eV": {"HSE06": 1.77, "DD-r²SCAN": 1.94, "HISS": 1.93, "r²SCAN": 1.67}, "phonon_energy_meV": {"HSE06": 18, "DD-r²SCAN": 18, "HISS": 19, "r²SCAN": 18}, "Huang_Rhys_factor": {"HSE06": 82.0, "DD-r²SCAN": 90.0, "HISS": 89.0, "r²SCAN": 77.0}}], "electron_capture": {"reaction": "Ge_Si–S_O(-1) + e⁻ → Ge_Si–S_O(-2)", "centre": "repulsive", "energy_released_eV": {"HSE06": 1.24, "DD-r²SCAN": 2.11, "HISS": 1.6, "r²SCAN": 0.91}, "barrier_on_the_curves_eV": {"HSE06": 0.07, "DD-r²SCAN": 0.01, "HISS": 0.02}, "Marcus's_barrier_eV": {"HSE06": 0.04, "DD-r²SCAN": 0.0, "HISS": 0.01, "r²SCAN": 0.09}, "emitted_light_eV": {"DD-r²SCAN": 0.17}, "absorbed_light_that_frees_the_carrier_eV": {"HSE06": 3.06, "DD-r²SCAN": 4.02, "HISS": 3.47, "r²SCAN": 2.63}, "doubts_on_the_cross_section": "A point charge overstates the repulsion of so heavy or weakly screened a carrier.", "direct_multiphonon_cross_section_at_300_K_cm²": {"HSE06": 9.4e-20, "DD-r²SCAN": 4.4e-19, "HISS": 3e-19, "r²SCAN": 5.4e-21}, "its_range_among_the_hybrids_in_decades": 0.7, "in_HSE06": {"coupling_eV_per_u½Å": 0.014, "coupling_taken_at": "Ge_Si–S_O(-2)", "Sommerfeld_factor_at_300_K": 3.5e-05, "coefficient_at_300_K_cm³_per_s": 1.6e-12, "cross_section_cm²": {"150 K": 2.2e-21, "450 K": 5.4e-19}, "its_activation_energy_near_300_K_eV": 0.12}}, "hole_capture": {"reaction": "Ge_Si–S_O(-2) + h⁺ → Ge_Si–S_O(-1)", "centre": "attractive", "energy_released_eV": {"HSE06": 6.58, "DD-r²SCAN": 8.47, "HISS": 7.37, "r²SCAN": 5.7}, "barrier_rests_on_an_extended_curve_in": "DD-r²SCAN", "barrier_on_the_curves_eV": {"HSE06": "over 2.5", "DD-r²SCAN": "over 2.5", "HISS": "over 2.5", "r²SCAN": "over 2.5"}, "Marcus's_barrier_eV": {"HSE06": "over 2.5", "DD-r²SCAN": "over 2.5", "HISS": "over 2.5", "r²SCAN": 2.36}, "emitted_light_eV": {"HSE06": 4.76, "DD-r²SCAN": 6.56, "HISS": 5.51, "r²SCAN": 3.98}, "its_width_at_0_K_eV": {"HSE06": 0.53, "DD-r²SCAN": 0.56, "HISS": 0.55, "r²SCAN": 0.53}, "absorbed_light_that_frees_the_carrier_eV": {"DD-r²SCAN": 10.41}, "doubts_on_the_cross_section": "In HSE06 the capture releases over three times its relaxation energy, where one vibration gives far too little, and other routes usually take over. An attractive centre often captures much faster through its hydrogen-like states.", "direct_multiphonon_cross_section_at_300_K_cm²": {"HSE06": "under 1e-24", "DD-r²SCAN": "under 1e-24", "HISS": "under 1e-24", "r²SCAN": "under 1e-24"}, "in_HSE06": {"coupling_eV_per_u½Å": 0.0041, "coupling_taken_at": "Ge_Si–S_O(-1)", "Sommerfeld_factor_at_300_K": 130.0}}, "agreement_between_methods": {"the_level_lies": {"in the gap's upper half": "HSE06, DD-r²SCAN, HISS and r²SCAN"}, "the_lower_barrier_on_the_curves_is": {"the electron's": "HSE06, DD-r²SCAN, HISS and r²SCAN"}, "the_electron's_capture_is": {"not inverted": "HSE06, HISS and r²SCAN", "inverted": "DD-r²SCAN"}, "the_hole's_capture_is": {"inverted": "HSE06, DD-r²SCAN, HISS and r²SCAN"}, "range_of_λ_among_the_hybrids_as_percent_of_its_mean": 7}, "atoms_in_HSE06": {"orbital_that_takes_the_carrier": "By Löwdin's projections at x = 0.44 and one k-point, which can make like atoms differ, it has 42% on Ge1 (mostly s), 35% on S1 (mostly p) and 10% on O3 (mostly p), and 0% on the half of the atoms that is furthest from the defect.", "bonds_and_near_distances_that_change_most_Å_from_-1_to_-2": ["Ge1–S1 2.389 → 3.115", "O1–Ge1 1.806 → 1.891", "O2–Ge1 1.819 → 1.892", "Si1–S1 2.035 → 1.990", "O3–Ge1 1.846 → 1.884", "O4–Si1 1.611 → 1.648"], "columns": "atom | place at x = 0, in Å from the defect's middle | move to x = 1, in Å | moments at x = 0 and 1, in μB | Bader charges likewise", "nearest_atoms": ["Ge1 | 0.47 0.80 0.75 | 0.03 -0.09 -0.22 | 0.38 0.00 | 1.80 1.42", "S1 | -0.47 -0.80 -0.75 | -0.17 -0.88 -0.36 | 0.29 0.00 | -1.19 -1.42", "O1 | -0.31 2.32 0.17 | -0.04 0.05 0.09 | 0.03 0.00 | -1.53 -1.55", "O2 | -0.68 0.37 2.09 | -0.06 -0.20 -0.24 | 0.01 0.00 | -1.54 -1.56", "O3 | 1.81 1.52 1.80 | -0.08 -0.10 -0.02 | 0.14 0.00 | -1.51 -1.55", "Si1 | 1.31 -1.72 -1.12 | 0.03 -0.12 -0.12 | 0.03 0.00 | 3.22 3.19", "O4 | 0.90 -3.14 -1.76 | 0.67 -0.03 -0.43 | 0.01 0.00 | -1.69 -1.69", "O5 | 1.57 -4.40 -3.87 | -0.08 -0.18 -0.28 | 0.00 0.00 | -1.67 -1.67"]}, "curves_in_HSE06": {"columns": "x | Q in u½Å | the cell's energy in eV above its own minimum, of Ge_Si–S_O(-1) | of Ge_Si–S_O(-2). Brackets mark a point that the curve leaves out, as one charge's electrons are changing their state there or before it, and a dash one that wasn't obtained.", "points": ["-0.66 | -5.46 | 2.639 | (5.138)", "-0.52 | -4.26 | 1.438 | (3.839)", "-0.37 | -3.03 | 0.642 | 2.870", "-0.22 | -1.81 | 0.202 | 2.176", "0.00 | 0.00 | 0.000 | 1.442", "0.11 | 0.92 | 0.038 | 1.160", "0.22 | 1.83 | 0.136 | 0.919", "0.33 | 2.75 | 0.273 | 0.711", "0.44 | 3.66 | 0.436 | 0.527", "0.56 | 4.58 | 0.614 | 0.364", "0.67 | 5.50 | 0.804 | 0.222", "0.78 | 6.41 | 1.007 | 0.108", "0.89 | 7.33 | 1.230 | 0.030", "1.00 | 8.24 | 1.485 | 0.000", "1.25 | 10.29 | 2.246 | 0.195", "1.42 | 11.72 | 3.033 | 0.641", "1.60 | 13.16 | 4.109 | 1.435", "1.77 | 14.57 | 5.513 | 2.632"]}, "host_crystal": {"primitive_cell_Å": ["4.9192 0.0000 0.0000", "-2.4596 4.2602 0.0000", "0.0000 0.0000 5.4160"], "supercell_matrix": [[-2, 1, 0], [-2, -3, 0], [2, 1, 2]], "nearest_image_Å": 13, "means_over_directions_in_r²SCAN": {"optical_permittivity": 2.4, "static_permittivity": 4.5, "mean_longitudinal_optical_phonon_meV": 124}, "masses_of_one_band_and_valley_in_HSE06": {"electron": {"density_of_states": 0.49, "harmonic_mean": 0.49}, "hole": {"density_of_states": 4.2, "harmonic_mean": 3.0}}}, "notes_on_the_results": {"notes_with_values_in_HSE06_unless_they_name_another_method": ["Ge_Si–S_O(-1) is never the lowest charge (a negative U), by at least 0.14 eV: 0 and -2 are equal at 6.72 eV from the valence band's edge.", "The search for starts, in HSE06 or r²SCAN, met a state well under its own lowest Ge_Si–S_O(-1), at this charge or another, in which the host had rearranged further or another defect had formed. That state wasn't taken as a start.", "In Ge_Si–S_O(-2), S has left its site.", "The search for starts, in HSE06 or r²SCAN, met a state well under its own lowest Ge_Si–S_O(-2), at this charge or another, in which the host had rearranged further or another defect had formed. That state wasn't taken as a start.", "In HSE06, DD-r²SCAN, HISS and r²SCAN an atom moves by over 0.6 Å, so one straight vibration describes the change only roughly.", "A level that involves a strongly relaxed state can depend on the cell. "]}, "run_times": ["HSE06 relaxation and search for lower electronic states in our DFT code, 3 runs (144 atoms): 17 to 26 s each on one H100.", "HSE06 in our DFT code: both charges' relaxations, the points of both curves, and the searches for lower electronic states (144 atoms): 161 s on one H100.", "HSE06 relaxation of the perfect supercell, and band edges in the primitive cell, in our DFT code (144 atoms): 15 s on one H200.", "HSE06 electron–phonon couplings with the band edges in our DFT code (144 atoms): 106 s on one H100.", "DD-r²SCAN in our DFT code: both charges' relaxations, the points of both curves, and the searches for lower electronic states (144 atoms): 248 s on one H100.", "DD-r²SCAN relaxation of the perfect supercell, and band edges in the primitive cell, in our DFT code (144 atoms): 14 s on one H200.", "HISS in our DFT code: both charges' relaxations, the points of both curves, and the searches for lower electronic states (144 atoms): 301 s on one H100.", "HISS relaxation of the perfect supercell, and band edges in the primitive cell, in our DFT code (144 atoms): 24 s on one H200.", "r²SCAN in our DFT code: both charges' relaxations, the points of both curves, and the searches for lower electronic states (144 atoms): 748 s on 32 vCPUs (Intel Xeon 6975P-C).", "r²SCAN relaxation of the perfect supercell, and band edges in the primitive cell, in our DFT code (144 atoms): 10 s on 32 vCPUs (AMD EPYC)."]}